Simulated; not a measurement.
{"what": "Modifying a surface, as before an etch: added HCl, on bare Ge(100), with buckled dimers (p(2×2))", "coverage": "1 HCl molecule in the cell, which is 0.8 per nm², or 1/8 for each (1×1) cell of the unreconstructed face", "series": "The coverage changes, through 1, 2, 4, 6 and 8 in the cell.", "method": "Plane-wave PAW DFT in our DFT code, with a smooth cutoff centred on 570 eV, a Γ-centred 3×3 mesh, a dipole correction, and Gaussian smearing of 0.02 eV, extrapolated to zero. Slabs and gases were relaxed in r²SCAN+rVV10. RPBE, rev-vdW-DF2 and HSE06 are single points on the r²SCAN+rVV10 structures and lattice, and of those only rev-vdW-DF2 has dispersion. The cell keeps the untreated lattice, so a modified layer can be strained. Energies have no zero-point, thermal or spin–orbit terms, and none is a barrier. Each slab's energy had a search for lower electronic states, spin-polarised ones included (a lighter one in HSE06). Each gas is the lowest of a few shapes, in each functional's own lowest spin, which needn't be the measured ground state.", "starting_surface": "Ge₅₆H₁₆, over 128.0 Å². The slab was cut from the bulk crystal, with 7 atomic layers and an H-capped back. The lowest 2 layers and their H are held. The p(2×2) buckling stands in for the real face's closely related c(4×2).", "search": "Basin hopping with short anneals, on the learned potentials PET-MAD-XS and PET-MAD-S (1.6), which have no spin, tried 4,843 structures, with the added atoms on the surface, in its bonds and beneath it. The lowest structures on like materials and with other added elements were also tried here, first on a learned potential. The structure shown was missed by this coverage's own search, and made from the lowest with another element in the added one's place. The surface's own atoms could move, but none was added or lost. A structure didn't count if a molecule had come off (but for a hydride that hydrogen bonds hold), if two like added atoms had bonded, if one lay among the held atoms, or if it stood over 6 Å above the starting top. DFT calculated 17 of them and relaxed 10, with PET-MAD-S choosing the optimiser's steps. The lowest in this cell needn't be the real surface's form, nor one that it can reach.", "known_errors": "This kind's check against measurements passed for structures, and missed for energies and levels. In r²SCAN+rVV10, 25 bond lengths of adatoms on metals, Si and Ge were off by a mean 1.3% (0.03 Å), and the commonest site was right in all 30 layers, though for I on Ni(100) the lowest structure was a rebuilt one, and not the measured overlayer. It overbound H, O, Cl and I on metals by a mean 12% of the bond to the free atom (0.41 eV in 14 cases, against a mark of 8%), and by 28% in the four with a halogen. On those 14, rev-vdW-DF2 erred by 12% and RPBE by 5%. They take the lowest calculated coverage, which can be below the measured one. In r²SCAN+rVV10, eight changes of a work function, ionisation energy or electron affinity were off by a mean 38% (0.51 eV, against a mark of 25%), and 11 of 12 measured signs were right. The largest error was 87% (2.6 eV), for O on diamond, where the search found a rebuilt layer that the real surface needn't have. No binding energy was checked on a semiconductor. Against nine measured enthalpies of reactions among main-group gases, the bare electronic energies were off by a mean 2% (0.16 eV) in r²SCAN+rVV10, 8% in RPBE, 5% in rev-vdW-DF2 and 2% in HSE06. Against four of tungsten's fluorides, which also lack spin–orbit coupling, r²SCAN+rVV10 overbound by a mean 7% (0.9 eV). Removal energies haven't been checked against measurements, and aren't etch rates. They can jump by several eV between coverages, with how well the hole heals. Of about 1,600 whose remaining atoms another calculation also reached, a fifth were over 10% lower with the rest in its lowest known form. RPBE's removal energies can be far below the others'. In one test each on Si, TiN and HfO₂, relaxing the slabs in RPBE at its own volume raised them by 1, 5 and 19% (up to 0.65 eV), which closed under a fifth of that difference. A second search, twice as hard and from another seed, ended over 0.05 eV a cell above or below the first in 3 of 78 plain overlayers, and in 33 of 76 rebuilt layers. Those 33 differed by a median 3% of the mean reaction energy (0.04 eV), and four by over 10%. On the same structures and one k-point, VASP differed from our DFT code by a mean 0.7% in both 173 reaction energies (0.01 eV) and 100 removal energies (0.03 eV).", "lowest_structure_in_r²SCAN+rVV10": "The added atoms lie on the surface, and break none of its back bonds. Still whole: 0 of the 1 HCl.", "reaction_energies_eV (negative is downhill)": [{"reaction": "HCl(g) → HCl(surface, split or whole)", "mean_from_the_starting_surface": {"r²SCAN+rVV10": -1.95, "RPBE": -1.32, "rev-vdW-DF2": -1.61, "HSE06": -1.75}, "methods_on_its_sign": "they agree"}], "taking_off_an_atom": {"about": "The energy to take one atom of the surface into the gas, alone or with ligands from within 5 Å. PET-MAD-S ranked up to 12 unlike atoms that have enough within that reach, mostly with only their own and the nearest others, and DFT relaxed what the easiest of those left behind. That had no further search, so each value is an upper bound on its reaction's energy in this cell. A lone atom was taken from a modified site. Bonds and moves are net changes, since a like atom can drop into the hole. Only these products were tried.", "from_this_surface": [{"leaves_as": "GeCl(g)", "its_unpaired_electrons_in_r²SCAN+rVV10": 1, "energy_eV": {"r²SCAN+rVV10": 4.54, "RPBE": 3.34, "rev-vdW-DF2": 3.85, "HSE06": 4.31}, "methods_on_the_sign": "they agree", "bonds_cut": {"Ge–Ge": 3, "Ge–Cl": 1}, "its_ligands": "It had none of its 1 ligand, and took 1 from other atoms.", "atoms_tried": 5, "largest_move_of_the_rest_Å": 0.49, "doubts": ["Some of these results are doubtful; see the notes after them."], "notes_on_the_results": {"doubts": ["It has little or no gap in r²SCAN+rVV10, and the mesh was chosen for a slab with one."]}}], "from_the_starting_surface": [{"leaves_as": "Ge(g)", "its_unpaired_electrons_in_r²SCAN+rVV10": 2, "energy_eV": {"r²SCAN+rVV10": 5.17, "RPBE": 4.04, "rev-vdW-DF2": 4.58, "HSE06": 4.93}, "methods_on_the_sign": "they agree", "bonds_cut": {"Ge–Ge": 3}, "atoms_tried": 4, "largest_move_of_the_rest_Å": 0.74}]}, "the_modified_layer": {"about": "All in r²SCAN+rVV10, as means over each group. For the surface's own atoms, two numbers are the values before and after the modification. Bonds are judged by distance. A back bond joins two of the starting surface's atoms, other than H and terminal groups, and counts as broken once it's 25% longer or another atom has gone into it. ICOHP (more negative for a stronger covalent bond, and not a bond energy) and the bond order ICOBI come from our DFT code's own, still provisional projection, and compare only between bonds of the same elements. Bader's charges are left out where their basins are in doubt. Löwdin's depend on the projection, and show only trends.", "added_atoms": [{"atoms": "1 Cl, bonded to 1 Ge", "height_over_those_Å": 2.08, "Bader_charge_e": -0.58, "Löwdin_charge_e": -0.27, "Cl–Ge": {"length_Å": 2.195, "ICOHP_eV": -5.96, "ICOBI": 0.85}}, {"atoms": "1 H, bonded to 1 Ge", "height_over_those_Å": 1.44, "Bader_charge_e": -0.29, "Löwdin_charge_e": -0.01, "H–Ge": {"length_Å": 1.535, "ICOHP_eV": -6.06, "ICOBI": 0.93}}], "lowest_and_highest_added_atom_over_the_starting_top_Å": [1.03, 1.56], "mean_distance_to_the_nearest_like_added_atom_Å": {"H": 11.31, "Cl": 11.31}, "the_surface's_atoms": [{"atoms": "1 Ge, bonded to 1 Cl of the added atoms", "rise_Å": -0.51, "Bader_charge_e": [0.1, 0.45], "change_of_Löwdin_charge_e": 0.39, "back_bonds_an_atom": {"before": 3.0, "kept": 3.0}, "kept_back_bonds": {"to": "Ge", "length_Å": [2.53, 2.478], "ICOHP_eV": [-4.58, -4.94], "ICOBI": [0.874, 0.85]}}, {"atoms": "1 Ge, bonded to 1 H of the added atoms", "rise_Å": 0.42, "Bader_charge_e": [0.03, 0.34], "change_of_Löwdin_charge_e": -0.09, "back_bonds_an_atom": {"before": 3.0, "kept": 3.0}, "kept_back_bonds": {"to": "Ge", "length_Å": [2.471, 2.472], "ICOHP_eV": [-5.13, -5.0], "ICOBI": [0.932, 0.874]}}], "broken_back_bonds_in_the_cell": 0}, "levels_eV": {"about": "The edges are the highest filled and lowest empty levels on the mesh, from the vacuum over the top face. The whole slab's are often states of its untreated back, so the upper half's take only levels with a third or more of their weight above about the starting slab's middle, and can jump by 1 eV or more as a level crosses that share. They are a thin slab's, which may be surface states, and aren't the bulk's ionisation energy or electron affinity.", "edges": {"r²SCAN+rVV10": {"before": {"whole_slab": [-4.97, -4.65], "upper_half": [-4.97, -4.65]}, "after": {"whole_slab": [-5.24, -4.77], "upper_half": [-5.24, -4.77]}}, "HSE06": {"before": {"whole_slab": [-5.07, -4.41], "upper_half": [-5.07, -4.41]}, "after": {"whole_slab": [-5.37, -4.54], "upper_half": [-5.37, -4.54]}}}, "rise_of_the_vacuum_level_over_the_held_atoms'_potential": {"r²SCAN+rVV10": 0.25, "RPBE": 0.27, "rev-vdW-DF2": 0.28, "HSE06": 0.28}}, "other_structures": {"others_that_r²SCAN+rVV10_relaxed_to_within_0.01_to_0.2_eV_a_cell": 2, "some_with_other_sites_or_bonds (which needn't be the next lowest)": [{"r²SCAN+rVV10_energy_above_this_one_eV_a_cell": 0.98, "added_atoms": "1 Cl bonded to 1 Ge; 1 H bonded to 1 Ge. Broken bonds of the surface's own: 2. New ones: 2."}]}, "structure": {"about": "Relaxed in r²SCAN+rVV10, in Cartesian Å, and without its 48 deepest atoms.", "cell": [[11.313, 0.0, 0.0], [0.0, 11.313, 0.0], [0.0, 0.0, 29.0]], "added": ["Cl 8.46 8.50 13.24", "H 11.11 5.86 12.70"], "others": ["Ge 6.07 5.27 11.70", "Ge 0.39 10.91 11.70", "Ge 5.21 0.44 11.69", "Ge 10.73 6.24 11.26", "Ge 8.97 8.01 11.16", "Ge 7.71 3.53 10.89", "Ge 2.13 9.26 10.89", "Ge 3.52 2.14 10.86", "Ge 4.39 4.28 10.08", "Ge 6.91 1.38 10.08", "Ge 4.28 10.06 10.08", "Ge 1.38 1.27 10.08", "Ge 10.06 9.91 10.05", "Ge 7.06 6.91 10.05", "Ge 1.33 7.13 10.01", "Ge 9.84 4.32 10.01", "Ge 8.49 0.00 8.74", "Ge 5.66 8.48 8.74", "Ge 2.84 5.65 8.71", "Ge 0.01 2.82 8.71", "Ge 5.66 2.84 8.49", "Ge 2.82 11.31 8.48", "Ge 11.29 8.52 8.45", "Ge 8.45 5.68 8.45"]}, "run_times": ["r²SCAN+rVV10 relaxation of the starting surface in our DFT code, with other functionals' single points (72 atoms): 644 s on 16 vCPUs (AMD EPYC).", "r²SCAN+rVV10 relaxations of a gas in our DFT code, with other functionals' single points, 3 runs (1 to 2 atoms): 291 to 471 s each on 8 vCPUs (AMD EPYC).", "r²SCAN+rVV10 relaxations with the treatment undone, in our DFT code (72 atoms): 435 s on 16 vCPUs (Intel Xeon 6975P-C).", "r²SCAN+rVV10 relaxations of the surfaces that products leave behind, in our DFT code, with other functionals' single points, 3 runs (71 to 72 atoms): 2,861 to 6,957 s each on 16 vCPUs (AMD EPYC, Intel Xeon, Intel Xeon 6975P-C).", "HSE06 single points in our DFT code, from r²SCAN+rVV10's states (71 atoms): 132 s on one H200.", "basin hopping on the learned potentials PET-MAD-XS and PET-MAD-S (1.6), 2 runs (74 atoms): 651 to 787 s each on 16 vCPUs (AMD EPYC).", "r²SCAN+rVV10 relaxations of a coverage's candidates in our DFT code, with other functionals' single points, 2 runs (74 atoms): 663 to 2,631 s each on 16 vCPUs (AMD EPYC).", "relaxations with a learned potential, and not DFT, 2 runs (74 atoms): 1 s each on one shared H100.", "HSE06 single points in our DFT code, from r²SCAN+rVV10's states, 2 runs (72 to 74 atoms): 58 to 87 s each on one H100."]}